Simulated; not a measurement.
{"material": "amorphous SiO₂/largely crystalline HfO₂ with an oxide layer of 50% Ca and 50% Sc", "family": "dipole layers between amorphous silica and largely crystalline hafnia", "design": {"dopant": "Sc", "codopant": "Ca", "share": 50}, "added_cations_1e14_per_cm2": {"Ca": 3.63, "Sc": 3.63}, "method": "Learned potentials made this structure. NEP89 quenched the two films, and PET-MAD relaxed them, and then, with every mass set to 25 u, melted the middle of the stack at 5000 K, held it at 3200 K for 4.5 ps, cooled it to 1400 K in 9 ps and then to 100 K, and relaxed it. r²SCAN at 500 eV (PAW, Γ point, dipole correction) then relaxed it for up to 12 steps, towards 0.12 eV/Å. Atoms tagged 0 stayed where the potentials put them, and those tagged 2 moved as one body. The undoped stacks' and crystalline oxides' values were calculated beforehand in the DFT code, with the same PAW files. A threshold shift is the vacuum step of a blank, which is the same stack with a layer of HfO₂, less this stack's.", "check_against_measurements": "This method missed its check: for six elements, differences between mean shifts were 0.32 V off, where 0.25 was allowed and predicting no change gives 0.44. That supports a large change's direction, and not its size. The other quantities are unchecked. No measured shift was compared for Ca. Measured with Sc alone, in other stacks: −0.05 V for a whole film of its oxide, with fixed charge taken out (Adachi et al., ECS Transactions 11(4), 157, 2007).", "limits": "There is no silicon channel, gate metal or fixed charge, and the layer was put at the interface by hand. The potentials have no explicit long-range electrostatics. PET-MAD's energies favour large dipoles more than r²SCAN's do, so it probably exaggerates differences between layers. The slab's free faces can set its gap. The melt's height is fixed by an assumed volume for each oxide, which the added thickness mostly repeats.", "note": "This is one small glass. Its step scatters from glass to glass by 0.6 to 1.2 V, depending on the layer, so only the mean of many is a prediction. A state's shares are as the DFT code divides it among the atoms, and another division would give other shares.", "zero_of_the_shifts": "The blank only adds HfO₂ to HfO₂, which should shift nothing, yet its vacuum step lies 0.26 ± 0.05 V from that of the stack with no layer, for an unknown cause. So the zero of these shifts is unsure by about that much, and those from the blank were mostly more negative than the measured ones.", "threshold_shift_of_all_cells_V": {"mean": -0.496, "standard_error": 0.076, "cells": 128, "mean_from_the_stack_with_no_layer": -0.231}, "r2SCAN": {"vacuum_step_hafnia_less_silica_eV": -0.515, "slab_gap_eV": 4.351, "highest_filled_state_shares": {"O": 0.95, "Si": 0.0, "Hf": 0.03, "Sc": 0.01, "Ca": 0.01}, "lowest_empty_state_shares": {"O": 0.43, "Si": 0.1, "Hf": 0.05, "Sc": 0.39, "Ca": 0.03}, "threshold_shift_V": -0.369, "largest_force_left_eV_per_angstrom": 0.112, "dopants": {"Ca": {"effective_coordination_number": 5.34, "oxygen_bond_angstrom": 2.332, "share_of_its_oxygens_on_Si": 0.26, "share_of_its_oxygens_on_Hf": 0.74}, "Sc": {"effective_coordination_number": 3.58, "oxygen_bond_angstrom": 2.02, "share_of_its_oxygens_on_Si": 0.27, "share_of_its_oxygens_on_Hf": 0.64}}, "Si_O_Si_bridges": 45, "oxygens_on_one_Si": 6, "O_O_bonds": 0}, "structure_from_the_learned_potentials": {"cell_angstrom": [10.5, 10.5, 29.0], "elements": "O Si O O O O Si O O O Si O O Si O O Si Si Si O O Si O O O Si Si O Si O O O Si O O Si Si O O Si O Si O Si O O O O Si Si O O Si O O Si O O Si O O O O O O O Si O O O Si O O O Hf O O O O O Hf O O Hf O O Hf O O O Hf O O O Hf O O O Hf O Hf O O O O O O O O O O O Hf O O Hf Hf Hf O O Hf O O Hf Hf Hf Hf Hf Hf Hf O O O Hf Hf Hf O O O O O O Hf O O Sc O Sc O Ca Ca Sc O O O Sc O O Ca O O Ca", "tags": "010010001011001101110100101100110100100110001000000100100001011101101111112212221112112212212112212111222112122222112122222121222111111121111212111111111111111111", "positions_angstrom": [[7.891, 5.193, 6.588], [9.288, 1.753, 10.597], [6.822, 0.282, 8.317], [1.609, 0.13, 8.268], [1.71, 1.717, 10.575], [0.536, 1.276, 6.146], [8.693, 3.921, 7.252], [8.406, 7.182, 8.289], [4.164, 9.003, 12.46], [0.491, 7.145, 8.181], [8.914, 4.608, 10.369], [7.75, 1.896, 10.134], [2.058, 3.404, 5.638], [9.74, 7.282, 9.228], [9.704, 6.069, 10.394], [7.244, 9.142, 10.141], [4.563, 2.6, 8.526], [3.086, 7.872, 11.862], [2.272, 5.127, 11.923], [7.437, 4.789, 10.952], [5.439, 8.671, 8.021], [8.585, 9.391, 11.004], [3.94, 5.146, 5.499], [1.858, 6.798, 5.908], [2.364, 5.381, 10.254], [4.308, 0.776, 6.198], [5.988, 5.395, 11.443], [1.594, 8.268, 12.146], [6.03, 9.64, 9.171], [7.02, 7.79, 6.115], [5.978, 0.4, 12.84], [3.668, 1.111, 12.128], [7.302, 1.797, 8.584], [9.756, 8.618, 10.148], [4.41, 7.724, 5.753], [0.564, 7.515, 6.585], [7.253, 7.548, 13.118], [9.622, 7.086, 5.957], [4.414, 2.258, 5.449], [3.059, 2.307, 11.257], [9.168, 0.369, 11.463], [1.221, 1.483, 9.07], [6.127, 2.892, 8.624], [3.434, 6.524, 6.235], [5.661, 4.353, 12.686], [3.928, 3.719, 7.572], [5.436, 10.142, 5.84], [4.317, 1.161, 7.789], [8.194, 6.815, 6.708], [3.628, 3.622, 5.983], [8.135, 2.38, 7.3], [3.312, 6.309, 12.493], [0.884, 2.815, 6.567], [3.536, 6.479, 7.845], [10.106, 1.4, 9.264], [1.424, 10.497, 6.646], [8.848, 4.271, 8.812], [2.868, 0.084, 5.91], [5.616, 8.594, 6.404], [9.616, 3.288, 11.12], [0.703, 9.109, 6.327], [6.251, 6.901, 12.002], [2.88, 3.62, 12.157], [4.995, 10.268, 10.262], [10.112, 3.799, 6.478], [4.015, 2.648, 10.015], [3.599, 6.249, 9.525], [1.507, 2.741, 8.083], [4.988, 5.527, 10.131], [6.468, 8.241, 14.346], [4.75, 10.415, 11.876], [3.511, 7.706, 10.259], [3.202, 6.096, 19.879], [6.691, 8.733, 19.647], [10.17, 0.622, 22.022], [8.423, 10.006, 21.735], [10.222, 0.834, 19.888], [6.671, 9.684, 23.546], [8.422, 7.282, 21.543], [8.418, 2.032, 21.535], [10.243, 3.88, 14.622], [10.396, 3.296, 19.106], [1.3, 2.668, 14.692], [4.92, 8.536, 23.124], [10.135, 6.077, 19.815], [6.679, 1.137, 19.842], [1.419, 8.538, 23.127], [1.419, 4.759, 21.737], [6.736, 0.121, 16.023], [4.92, 10.006, 21.732], [8.419, 3.283, 23.121], [7.899, 3.596, 18.321], [8.421, 4.757, 21.735], [3.205, 8.628, 19.552], [8.499, 7.564, 19.395], [3.171, 1.991, 23.491], [3.175, 7.242, 23.5], [6.662, 6.15, 19.858], [6.67, 5.871, 22.026], [3.12, 0.77, 19.864], [8.614, 2.109, 19.425], [1.759, 1.124, 17.578], [4.918, 4.758, 21.736], [6.667, 7.243, 23.494], [6.669, 1.991, 23.489], [8.433, 6.13, 17.863], [6.534, 5.018, 16.047], [4.916, 7.283, 21.54], [8.482, 2.968, 13.97], [4.918, 2.032, 21.535], [10.166, 1.99, 23.494], [1.419, 10.007, 21.734], [3.17, 0.622, 22.02], [1.417, 7.285, 21.545], [4.914, 0.907, 17.943], [10.047, 4.854, 17.726], [8.421, 8.535, 23.126], [3.329, 4.893, 18.148], [3.169, 9.684, 23.547], [1.416, 2.034, 21.537], [4.918, 3.283, 23.121], [10.172, 9.682, 23.55], [10.167, 7.24, 23.503], [1.413, 7.432, 19.305], [10.169, 5.873, 22.029], [1.391, 1.985, 19.413], [1.418, 3.285, 23.123], [6.672, 0.62, 22.019], [3.169, 5.873, 22.028], [6.721, 10.113, 18.032], [8.246, 8.712, 17.609], [2.903, 3.293, 19.284], [10.224, 8.569, 19.516], [6.596, 5.099, 18.091], [4.935, 7.618, 19.406], [4.75, 2.07, 19.464], [6.669, 4.431, 23.549], [5.208, 3.79, 18.618], [1.626, 8.726, 17.648], [1.451, 5.707, 17.926], [3.546, 3.882, 16.268], [10.169, 4.43, 23.551], [3.246, 9.954, 17.859], [3.168, 4.431, 23.551], [8.334, 8.616, 12.392], [5.059, 4.366, 14.938], [0.868, 5.145, 12.727], [2.646, 1.961, 15.873], [10.11, 5.582, 15.72], [8.067, 6.999, 15.828], [10.326, 7.125, 12.652], [6.747, 2.556, 13.092], [5.005, 8.89, 17.674], [5.75, 2.578, 14.726], [3.591, 0.105, 15.748], [5.423, 10.024, 14.838], [8.394, 0.918, 17.884], [8.326, 6.488, 13.667], [10.213, 9.984, 17.814], [9.805, 3.236, 16.461], [4.832, 6.252, 17.854], [7.684, 2.347, 16.169]]}, "structure_after_r2SCAN": {"cell_angstrom": [10.5, 10.5, 29.0], "elements": "O Si O O O O Si O O O Si O O Si O O Si Si Si O O Si O O O Si Si O Si O O O Si O O Si Si O O Si O Si O Si O O O O Si Si O O Si O O Si O O Si O O O O O O O Si O O O Si O O O Hf O O O O O Hf O O Hf O O Hf O O O Hf O O O Hf O O O Hf O Hf O O O O O O O O O O O Hf O O Hf Hf Hf O O Hf O O Hf Hf Hf Hf Hf Hf Hf O O O Hf Hf Hf O O O O O O Hf O O Sc O Sc O Ca Ca Sc O O O Sc O O Ca O O Ca", "tags": "010010001011001101110100101100110100100110001000000100100001011101101111112212221112112212212112212111222112122222112122222121222111111121111212111111111111111111", "positions_angstrom": [[7.891, 5.193, 6.588], [9.314, 1.759, 10.6], [6.822, 0.282, 8.317], [1.609, 0.13, 8.268], [1.705, 1.71, 10.575], [0.536, 1.276, 6.146], [8.693, 3.921, 7.252], [8.406, 7.182, 8.289], [4.143, 8.915, 12.408], [0.491, 7.145, 8.181], [8.982, 4.622, 10.352], [7.76, 1.904, 10.147], [2.058, 3.404, 5.638], [9.74, 7.282, 9.228], [9.731, 6.085, 10.375], [7.242, 9.199, 10.166], [4.563, 2.6, 8.526], [3.055, 7.796, 11.818], [2.321, 5.043, 11.811], [7.466, 4.692, 10.83], [5.439, 8.671, 8.021], [8.643, 9.396, 10.963], [3.94, 5.146, 5.499], [1.858, 6.798, 5.908], [2.406, 5.282, 10.165], [4.308, 0.776, 6.198], [6.025, 5.341, 11.202], [1.565, 8.174, 12.119], [6.03, 9.64, 9.171], [7.02, 7.79, 6.115], [6.024, 0.255, 12.624], [3.653, 1.026, 12.118], [7.302, 1.797, 8.584], [9.767, 8.691, 10.013], [4.41, 7.724, 5.753], [0.564, 7.515, 6.585], [7.325, 7.39, 12.777], [9.622, 7.086, 5.957], [4.414, 2.258, 5.449], [3.073, 2.241, 11.255], [9.214, 0.369, 11.448], [1.221, 1.483, 9.07], [6.127, 2.892, 8.624], [3.434, 6.524, 6.235], [5.628, 4.317, 12.407], [3.928, 3.719, 7.572], [5.436, 10.142, 5.84], [4.317, 1.161, 7.789], [8.194, 6.815, 6.708], [3.628, 3.622, 5.983], [8.135, 2.38, 7.3], [3.298, 6.234, 12.438], [0.884, 2.815, 6.567], [3.536, 6.479, 7.845], [10.103, 1.409, 9.244], [1.424, 10.497, 6.646], [8.848, 4.271, 8.812], [2.868, 0.084, 5.91], [5.616, 8.594, 6.404], [9.707, 3.298, 11.067], [0.703, 9.109, 6.327], [6.294, 6.888, 11.623], [2.972, 3.574, 12.131], [4.896, 10.208, 10.18], [10.112, 3.799, 6.478], [4.043, 2.573, 10.022], [3.607, 6.199, 9.465], [1.507, 2.741, 8.083], [5.009, 5.448, 9.919], [6.505, 7.946, 14.043], [4.716, 10.32, 11.799], [3.49, 7.629, 10.23], [3.387, 5.997, 19.248], [6.84, 8.603, 19.005], [10.365, 0.499, 21.381], [8.617, 9.883, 21.094], [10.436, 0.71, 19.252], [6.865, 9.561, 22.906], [8.616, 7.16, 20.902], [8.612, 1.91, 20.895], [10.262, 3.7, 14.047], [10.566, 3.189, 18.447], [1.257, 2.424, 14.101], [5.114, 8.414, 22.483], [10.347, 5.961, 19.171], [6.865, 0.985, 19.211], [1.613, 8.416, 22.487], [1.613, 4.637, 21.097], [6.914, 0.011, 15.464], [5.114, 9.884, 21.092], [8.614, 3.161, 22.481], [7.96, 3.404, 17.794], [8.615, 4.635, 21.095], [3.414, 8.528, 18.906], [8.685, 7.444, 18.783], [3.365, 1.868, 22.85], [3.369, 7.12, 22.859], [6.816, 6.029, 19.248], [6.864, 5.748, 21.386], [3.298, 0.656, 19.212], [8.813, 1.971, 18.81], [1.917, 1.043, 16.953], [5.112, 4.636, 21.095], [6.861, 7.12, 22.854], [6.863, 1.869, 22.848], [8.602, 5.962, 17.318], [6.714, 4.88, 15.509], [5.11, 7.161, 20.899], [8.479, 2.765, 13.47], [5.112, 1.91, 20.895], [10.36, 1.867, 22.854], [1.614, 9.885, 21.094], [3.364, 0.499, 21.38], [1.611, 7.163, 20.904], [5.106, 0.783, 17.328], [10.268, 4.808, 17.124], [8.616, 8.413, 22.485], [3.49, 4.768, 17.541], [3.363, 9.562, 22.907], [1.61, 1.912, 20.897], [5.113, 3.161, 22.48], [10.366, 9.56, 22.91], [10.361, 7.118, 22.863], [1.609, 7.333, 18.681], [10.364, 5.751, 21.388], [1.567, 1.896, 18.786], [1.612, 3.163, 22.483], [6.866, 0.498, 21.379], [3.363, 5.751, 21.387], [6.914, 10.015, 17.448], [8.426, 8.567, 17.005], [3.077, 3.198, 18.717], [10.405, 8.448, 18.889], [6.754, 4.936, 17.528], [5.109, 7.49, 18.76], [4.92, 1.95, 18.836], [6.863, 4.309, 22.908], [5.318, 3.638, 17.907], [1.795, 8.623, 17.028], [1.646, 5.654, 17.286], [3.527, 3.786, 15.674], [10.363, 4.308, 22.911], [3.398, 9.879, 17.246], [3.362, 4.309, 22.91], [8.441, 8.547, 12.313], [5.133, 4.315, 14.48], [0.878, 4.998, 12.515], [2.74, 1.84, 15.211], [10.272, 5.554, 15.089], [8.101, 6.833, 15.377], [10.51, 6.977, 13.077], [6.713, 2.392, 12.688], [5.182, 8.792, 16.911], [5.75, 2.503, 14.32], [3.651, -0.029, 15.207], [5.473, 9.667, 14.618], [8.596, 0.778, 17.274], [8.342, 6.238, 13.217], [10.388, 9.866, 17.177], [9.854, 3.211, 15.903], [4.995, 6.124, 17.217], [7.728, 2.23, 15.652]]}, "run_times": ["melt and quench of 2 cells with the learned potential PET-MAD, 64 runs (162 atoms): 2,606 to 8,072 s each on 4 vCPUs (AMD EPYC, Intel Xeon).", "r²SCAN relaxation, 128 runs (162 atoms): 84 to 991 s each on 16 vCPUs (AMD EPYC, Intel Xeon).", "HSE06 single point, 4 runs (162 atoms): 425 to 813 s each on 16 vCPUs (AMD EPYC, Intel Xeon)."]}